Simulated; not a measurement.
{"formula": "LiGaO2", "space_group": "Pna2_1", "property": "the elastic constants, and the bulk, shear and Young's moduli", "method": {"name": "small strains, starting from the crystal as relaxed in LDA", "program": "our DFT code", "run_in": "LDA", "as_run": ["Our DFT code strained the relaxed crystal, in LDA."], "in_general": "The cell is strained slightly along each independent direction, its atoms are relaxed, and the elastic constants are read from the stresses, in the ground state's own method and magnetic order. The moduli are Hill's means for a dense polycrystal at 0 K. They say how a perfect crystal gives at first, and nothing of when it yields or breaks. Our DFT code, VASP or ABINIT gives the forces and stresses, and our own scripts fit the constants to them. Outside our DFT code they also relax the atoms, and they correct VASP's stress for its cutoff."}, "notes": ["Our DFT code strained the relaxed crystal, in LDA."], "structure": {"cell": {"a": 5.331, "b": 6.256, "c": 4.939}, "sites": [["Li", "4a", 0.082, 0.1243, 0], ["Ga", "4a", 0.0842, 0.6261, -0.0035], ["O", "4a", 0.0718, 0.6152, 0.6239], ["O", "4a", 0.0888, 0.1353, 0.6083]], "relaxed_in": "LDA", "starting_structure": "a measured one from the Crystallography Open Database"}, "values": {"bulk_modulus_in_GPa": 100, "shear_modulus_in_GPa": 49, "Young's_modulus_in_GPa": 126}, "notes_on_the_results": {"notes": ["Elastic constants in GPa (atoms relaxed under strains of about 1%, x along a and y in the plane of a and b): C₁₁ = 184, C₁₂ = 78.6, C₁₃ = 63.0, C₂₂ = 153, C₂₃ = 61.4, C₃₃ = 165, C₄₄ = 51.4, C₅₅ = 43.5, C₆₆ = 51.8.", "A polycrystal, by Hill's mean: bulk modulus 100 GPa, shear modulus 49.0 GPa, Young's modulus 126 GPa, Poisson's ratio 0.29."]}, "run_times": {"this_calculation": ["Our DFT code, LDA relaxation in a fixed cell for the elastic constants, 6 runs (16 atoms, 120 k-points): from 10 s (5 steps) to 45 s (6 steps) on 16 vCPUs, summing to 2.0 min.", "Our DFT code, LDA relaxation in a fixed cell for the elastic constants (16 atoms, 120 k-points, 3 steps): 34 s on 4 vCPUs (AMD EPYC).", "Together these used 35 vCPU-minutes."]}}